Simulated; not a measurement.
{"formula": "CaCuO2", "space_group": "P4/mmm", "property": "infrared spectrum", "method": {"name": "PBEsol+U (U = 7 eV on Cu), from the harmonic vibrations at Γ and the Born charges", "program": "dft", "known_error": "In our tests of r²SCAN on 200 measured infrared and Raman lines of 41 crystals, half of the frequencies were within 1.6% and nine in ten within 7%, soft ones worst, but no intensity was compared with a measurement; none of those tests was in PBEsol+U."}, "notes": ["By symmetry, the optical modes are 2A2u + 3Eu, seen in infrared spectra alone; and B2u, seen in neither.", "The lines are at their harmonic, transverse frequencies. Stability away from Γ wasn't calculated. Intensities are areas, averaged over directions and for a mole of the formula as it's written. A relative one has the largest as 100, and is null where symmetry forbids the line. Brackets give the direction of the field that is absorbed. Only the main shares of the kinetic energy are given. A line with no motion named may still stretch bonds.", "The remaining notes are on the crystal's structure and ground state.", "A non-collinear magnetic order, of which none was calculated, may be lower.", "r²SCAN can choose the wrong magnetic order, or give one to a crystal that really has none."], "caution": "The crystal's structure or ground state is in some doubt; see the notes after the results.", "values": {"infrared_active_lines": 5, "strongest_line_cm-1": null}, "structure": {"cell": {"a": 3.833, "c": 3.165}, "sites": [["Ca", "1a", 0, 0, 0], ["Cu", "1d", 0.5, 0.5, 0.5], ["O", "2e", 0, 0.5, 0.5]], "relaxed_in": "r²SCAN", "starting_structure": "a calculated one from the Materials Project"}, "measured": ["The measured highest infrared-active phonon that isn't an LO mode is 573 cm⁻¹, at 300 K, by infrared reflectivity, on a film (Dore et al., arXiv:cond-mat/9702235, 1997).", "A measured frequency includes anharmonicity, which a harmonic one leaves out, and a mode that the measurement doesn't see can lie higher."], "ground_state": {"method": "r²SCAN", "program": "dft", "energy_above_hull_meV_per_atom": 8, "magnetic_order": "antiferromagnetic"}, "notes_on_the_results": {"notes": ["Perturbation theory here doesn't take r²SCAN with spin, so the crystal was relaxed again in PBEsol+U, with a U of 7 eV on Cu. These results are for that crystal, and the structure that is given is the one from which it began. The new cell is 0.4% smaller, and its gap on the k-mesh is 0.39 eV. In r²SCAN the gap is only 0.20 eV, under the 0.3 eV that we ask of an infrared spectrum. So the spectrum's numbers are only as calculated, and none but the number of lines counts as a value.", "The Born charges, as means over directions and each element's atoms, are 2.44 for Ca, 1.92 for Cu and −2.18 for O.", "The remaining notes are on the crystal's structure and ground state.", "Learned potentials relaxed some other structures of this formula and put them higher, and DFT didn't calculate them, so one may still be lower.", "Without a U, the gap in r²SCAN of a compound with moments on an open d shell can be several times too narrow."]}, "run_times": {"this_property": ["PBEsol+U single point, 6 runs (8 atoms, spin-polarised): from 2 s (75 k-points, light settings) to 21 s (8×8×8 k-mesh) on 4 vCPUs, summing to 39 s.", "PBEsol+U search for the lowest filling of the orbitals, 2 runs (8 atoms, 3×3×3 k-mesh, spin-polarised, light settings): 2 s each on 4 vCPUs (AMD EPYC).", "PBEsol+U relaxation (8 atoms, 192 k-points, spin-polarised, 6 steps): 19 s on 4 vCPUs (AMD EPYC).", "PBEsol+U single point with band energies, 3 runs (8 atoms, 384 k-points, spin-polarised): from 8 s (bands at 26 k-points) to 11 s (bands at 147 k-points) on 4 vCPUs (AMD EPYC), summing to 28 s.", "PBEsol+U DFPT Γ-point phonons, permittivity and Born charges with their ground state (8 atoms, 256 k-points, 256-point k-mesh for the field's response in a reduced basis, spin-polarised): 4.4 min on 16 vCPUs (AMD EPYC).", "Together these used 77 vCPU-minutes."]}}